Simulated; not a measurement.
{"fragment": "CH3CH2O", "formula": "C2H5O", "face": "Co(0001)", "about": "Part of a network of reactions for the thermal atomic layer deposition of Co on itself. The slab was cut from the crystal at rev-vdW-DF2's lattice (a = 2.478, c = 4.003 Å), and is 6.0 Å thick, with its lowest 50% of atoms held. It's a magnet in rev-vdW-DF2, with up to 1.7 μB on an atom, and the learned potentials that proposed its structures take no spin. In rev-vdW-DF2's tests of this slab with Cl, CO and an adatom, a finer k-mesh than the energies' moved an energy of adsorption by up to 0.02 eV (1.2%), a wider cell (where the site was the same) by 0.01 eV (0.7%), and more held layers by 0.02 eV (0.9%), where the percentages are of those energies' mean size. r²SCAN+rVV10 makes the clean slab a stronger magnet than rev-vdW-DF2 does (1.80 μB an atom against 1.67), and can stand apart on it: counted from CH₄ and H₂, it puts a C atom 0.67 eV higher, against at most 0.13 on the pure metals without spin.", "method": "Plane-wave PAW DFT. rev-vdW-DF2 made the structures and vibrations, from starts that learned potentials proposed, and r²SCAN+rVV10, optB88-vdW and RPBE are single points on those structures. optB88-vdW is close kin to rev-vdW-DF2, so their agreement shows little, and RPBE has no dispersion, so it binds large fragments too weakly. A star marks what is adsorbed. Each fragment is alone in its cell on a clean face, where a film that grows is crowded and rough. Energies are electronic, with no zero-point energy unless they say so. The slab is Co64, with its lowest 32 atoms held, in a cell of 0.85 nm² by 22.5 Å, with a dipole correction. Its k-mesh is 2×2 shifted for structures and 3×3 shifted for energies, which are extrapolated from a Gaussian smearing of 0.2 eV. Each energy had a search for lower electronic states. rev-vdW-DF2's also tested for a magnet, and the other methods have spin only where it found one. Free molecules and solids were relaxed in rev-vdW-DF2 too, in cells and meshes of their own, and each method has one cutoff for them and the slab. Atoms count as bonded within 1.22 times the sum of their covalent radii plus 0.1 Å, and hollows of different stacking aren't told apart. Wavenumbers are with the slab held still, so by the reduced mass the stretch of a bond to one of its atoms is too low, by up to about half where that atom is much the lighter.", "search": "The learned potential PET-MAD relaxed 112 starts, which were made by docking it at random sites. It then tried 64 changes to the lowest. Another learned potential relaxed 144 more starts. DFT relaxed 5 of the proposed structures.", "known_errors": ["Against 9 binding energies of H, O and small molecules on Ru, Rh and Ir, derived from measurements, the mean absolute error was 0.33 eV (29% of the mean size) in rev-vdW-DF2, 0.49 (43%) in r²SCAN+rVV10, 0.33 (29%) in optB88-vdW and 0.29 (25%) in RPBE. In rev-vdW-DF2, all of them were too strong. RPBE's error is mostly that of NH₃ and two alkanes, which it binds too weakly or not at all. In rev-vdW-DF2, 7 differences between them of over 0.2 eV (0.61 on average) were 25% off, and 100% had the right sign. So rev-vdW-DF2 missed our pass mark (0.2 eV and 25%, with differences under 50% off and 85% right in sign). Trends between faces are barely tested. No measured case had a halogen, a precursor or a large ligand, or was on Mo or a compound.", "A random 75 early fragments were searched again, about three times as hard and from another seed. In rev-vdW-DF2 that found a state over 0.1 eV lower (3% of a mean formation energy) in 6 of them, by at most 0.8 eV. The larger ones among them had had about 50 to 65 starts on PET-MAD, where later ones have 112."], "first_starts_that_became_something_else_on_PET-MAD": {"CH3CO* + 2 H*": 4, "CH2CH2O* + H*": 1, "HCHO* + CH3*": 1, "CH3* + HCO* + H*": 1}, "formation_energy_eV": {"reaction": "2 CH4(g) + H2O(g) → CH3CH2O* + 2.5 H2(g)", "rev-vdW-DF2": 0.73, "r²SCAN+rVV10": 0.61, "optB88-vdW": 0.62, "RPBE": 1.83, "range": "1.22 eV, 129% of their mean size (0.12 eV without RPBE)", "signs": "agree"}, "in_rev-vdW-DF2": {"bonded": "O to 3 Co", "bonds_to_the_slab_Å": {"O8–Co(s)": [1.98, 1.98, 1.98]}, "own_bonds_Å": {"C1–H2": 1.1, "C1–H3": 1.1, "C1–H4": 1.1, "C1–C5": 1.51, "C5–H6": 1.1, "C5–H7": 1.1, "C5–O8": 1.45}, "bader_charge_e": -0.54, "bader_charges_e": {"C1": 0.02, "H2": 0.01, "H3": 0.01, "H4": 0.01, "C5": 0.46, "H6": 0.02, "H7": 0.02, "O8": -1.08}, "work_function_eV": {"clean": 5.21, "with_it": 4.45}, "d_band_centre_of_the_bonded_atoms_when_clean_eV": -1.39, "moment_of_the_cell_μB": {"clean": 106.89, "with_it": 106.95}, "largest_move_of_a_slab_atom_Å": 0.09, "wavenumbers_cm-1": "45 81 98 202 236 298 330 485 787 857 995 1073 1125 1252 1331 1356 1425 1433 1450 2929 2934 2968 3005 3010", "poses_and_their_eV_above_it_on_the_structures_mesh": [["O to 3 Co", 0.0], ["O to 3 Co", 0.07]], "structure_Å": "C1 0.00 0.00 3.37; H2 -0.90 -0.54 3.04; H3 0.00 0.03 4.47; H4 0.89 -0.56 3.04; C5 0.02 1.41 2.82; H6 0.92 1.96 3.13; H7 -0.87 1.98 3.14; O8 0.02 1.39 1.37; Co(s) -1.27 0.65 0.06; Co(s) 1.31 0.65 0.07; Co(s) 0.01 2.88 0.06"}, "run_times": ["a search for a fragment's poses with the learned potential PET-MAD (72 atoms): 754 s on 16 vCPUs (Intel Xeon).", "relaxations with a learned potential, and not DFT (72 atoms): 23 s on one shared H100.", "rev-vdW-DF2 relaxation of a slab, 6 runs (64 to 72 atoms): 82 to 937 s each on 16 vCPUs (AMD EPYC, Intel Xeon).", "rev-vdW-DF2 single point on a slab, with a search for lower electronic states, 3 runs (64 to 72 atoms): 138 to 328 s each on 16 vCPUs (AMD EPYC, Intel Xeon).", "r²SCAN+rVV10 single point on a slab, with a search for lower electronic states, 2 runs (64 to 72 atoms): 241 to 403 s each on 16 vCPUs (AMD EPYC, Intel Xeon).", "optB88-vdW single point on a slab, with a search for lower electronic states, 2 runs (64 to 72 atoms): 157 to 277 s each on 16 vCPUs (AMD EPYC, Intel Xeon).", "RPBE single point on a slab, with a search for lower electronic states, 2 runs (64 to 72 atoms): 124 to 176 s each on 16 vCPUs (AMD EPYC).", "rev-vdW-DF2 force constants of an adsorbate by finite differences in the DFT code, 2 runs (72 atoms): 885 to 1,130 s each on 16 vCPUs (AMD EPYC, Intel Xeon)."]}